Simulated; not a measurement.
{"series": "addition to dangling bonds, as the reaction changes (crystal: Ge; face: (110); cover of the other sites: H; at two bonded surface atoms (bare Ge and bare Ge))", "what_changes": "the reaction", "about": "These values are gathered from the members' own records, and the series may have further members that aren't given here. A pair of members is compared in the methods that have both. The methods disagree on it if two put it in opposite orders, each by more than any stated margin, and it's otherwise too close to tell if one is within that margin. Signs are counted likewise. A percentage is null where the mean size is within the margin. Agreement between methods doesn't show that they're right.", "quantities": [{"quantity": "the largest rise on the whole way from the reactants to the products, any desorption included, in eV", "methods_and_checks": ["Plane-wave PAW DFT on slabs in the DFT code, with no zero-point terms. A learned potential proposed the structures, r²SCAN+rVV10 converged them, and any other method is a single point on those. This sort of step missed our check against measurements. Against the measured activation energy of acetylene's sticking on Si(001), with zero-point terms added and the lowest of our mechanisms, r²SCAN+rVV10 was 0.50 eV too low (311% of its size). On the same structures the error was 0.48 eV (302%) in HSE06-D3(BJ), 0.41 eV (255%) in rev-vdW-DF2, 0.01 eV (6%) in RPBE. An apparent activation energy of sticking is only a rough measure of the saddle's energy from the gas. RPBE has no dispersion term, so can put a state that dispersion binds, as it does a large adsorbed molecule, far too high. The methods' agreement is therefore also counted without it. A value “on a cluster” is a hybrid's on the slab, corrected to the named method on a cluster that is cut from it, and so isn't independent of that hybrid's."], "members": [{"member": "GeCl₂(g) → GeCl₂*", "note": "Its own record lists a doubt. Its barrier counts from a state that already has one of the new bonds, so its saddle is only the later part's.", "r²SCAN+rVV10": 0.19, "HSE06-D3(BJ)": 0.19, "rev-vdW-DF2": 0.25, "RPBE": 0.19, "ωB97M-V on a cluster": 0.25}, {"member": "GeH₂(g) → GeH₂*", "note": "No saddle was found.", "r²SCAN+rVV10": 0.0}, {"member": "SiCl₂(g) → SiCl₂*", "note": "No saddle was found.", "r²SCAN+rVV10": 0.0}, {"member": "SiH₂(g) → SiH₂*", "note": "No saddle was found. Its own record lists a doubt.", "r²SCAN+rVV10": 0.0}, {"member": "SnCl₂(g) → SnCl₂*", "note": "No saddle was found, and the barrier is unknown."}]}, {"quantity": "the reaction energy, in eV", "methods_and_checks": ["Plane-wave PAW DFT on slabs in the DFT code, with no zero-point terms. A learned potential proposed the structures, r²SCAN+rVV10 converged them, and any other method is a single point on those. This sort of step missed our check against measurements. Against the measured activation energy of acetylene's sticking on Si(001), with zero-point terms added and the lowest of our mechanisms, r²SCAN+rVV10 was 0.50 eV too low (311% of its size). On the same structures the error was 0.48 eV (302%) in HSE06-D3(BJ), 0.41 eV (255%) in rev-vdW-DF2, 0.01 eV (6%) in RPBE. An apparent activation energy of sticking is only a rough measure of the saddle's energy from the gas. RPBE has no dispersion term, so can put a state that dispersion binds, as it does a large adsorbed molecule, far too high. The methods' agreement is therefore also counted without it. A value “on a cluster” is a hybrid's on the slab, corrected to the named method on a cluster that is cut from it, and so isn't independent of that hybrid's."], "members": [{"member": "GeCl₂(g) → GeCl₂*", "note": "Its own record lists a doubt. Its barrier counts from a state that already has one of the new bonds, so its saddle is only the later part's.", "r²SCAN+rVV10": -1.03, "HSE06-D3(BJ)": -1.1, "rev-vdW-DF2": -0.51, "RPBE": 0.02, "ωB97M-V on a cluster": -0.77}, {"member": "GeH₂(g) → GeH₂*", "r²SCAN+rVV10": -2.28, "CCSD(T) on a cluster": -2.16, "HSE06-D3(BJ)": -2.26, "rev-vdW-DF2": -1.68, "RPBE": -1.27, "ωB97M-V on a cluster": -1.98}, {"member": "SiCl₂(g) → SiCl₂*", "r²SCAN+rVV10": -1.85, "HSE06-D3(BJ)": -1.89, "rev-vdW-DF2": -1.24, "RPBE": -0.72, "ωB97M-V on a cluster": -1.53}, {"member": "SiH₂(g) → SiH₂*", "note": "Its own record lists a doubt.", "r²SCAN+rVV10": -2.88, "CCSD(T) on a cluster": -2.68, "HSE06-D3(BJ)": -2.85, "rev-vdW-DF2": -2.28, "RPBE": -1.93, "ωB97M-V on a cluster": -2.54}], "agreement": {"margin": 0.03, "all methods but RPBE and ωB97M-V on a cluster and CCSD(T) on a cluster": {"on_each_member's_sign": {"agree": 4, "disagree": 0}, "on_each_pair's_order": {"agree": 6, "disagree": 0}}, "all methods": {"on_each_member's_sign": {"agree": 3, "disagree": 0, "too_close_to_tell": 1}, "on_each_pair's_order": {"agree": 6, "disagree": 0}}, "HSE06-D3(BJ) against r²SCAN+rVV10": {"on_each_member's_sign": {"agree": 4, "disagree": 0}, "on_each_pair's_order": {"agree": 6, "disagree": 0}, "mean_difference": -0.015, "mean_absolute_difference_as_percent_of_the_mean_size": 2.0, "mean_absolute_difference_in_changes_between_members_as_percent_of_their_mean_size": 6.0}, "rev-vdW-DF2 against r²SCAN+rVV10": {"on_each_member's_sign": {"agree": 4, "disagree": 0}, "on_each_pair's_order": {"agree": 6, "disagree": 0}, "mean_difference": 0.583, "mean_absolute_difference_as_percent_of_the_mean_size": 29.0, "mean_absolute_difference_in_changes_between_members_as_percent_of_their_mean_size": 4.5}, "RPBE against r²SCAN+rVV10": {"on_each_member's_sign": {"agree": 3, "disagree": 0, "too_close_to_tell": 1}, "on_each_pair's_order": {"agree": 6, "disagree": 0}, "mean_difference": 1.03, "mean_absolute_difference_as_percent_of_the_mean_size": 51.5, "mean_absolute_difference_in_changes_between_members_as_percent_of_their_mean_size": 9.7}, "ωB97M-V on a cluster against r²SCAN+rVV10": {"on_each_member's_sign": {"agree": 4, "disagree": 0}, "on_each_pair's_order": {"agree": 6, "disagree": 0}, "mean_difference": 0.305, "mean_absolute_difference_as_percent_of_the_mean_size": 15.2, "mean_absolute_difference_in_changes_between_members_as_percent_of_their_mean_size": 4.3}, "CCSD(T) on a cluster against r²SCAN+rVV10": {"on_each_member's_sign": {"agree": 2, "disagree": 0}, "on_each_pair's_order": {"agree": 1, "disagree": 0}, "mean_difference": 0.16, "mean_absolute_difference_as_percent_of_the_mean_size": 6.2, "mean_absolute_difference_in_changes_between_members_as_percent_of_their_mean_size": 13.3}}}]}